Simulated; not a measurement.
{"formula": "Bi5O7F", "space_group": "P-1", "property": "spin–orbit splittings at the band edges", "method": {"name": "r²SCAN with spin–orbit coupling", "program": "dft", "known_error": "In our tests on 11 semiconductors with no atom heavier than tellurium, r²SCAN's split-off energies were typically 5% under the measured ones (in Carrier and Wei, arXiv:cond-mat/0403409), while its gaps are usually too narrow, and its spin splittings have had only one test against measurement (Sakano et al., arXiv:1205.3005)."}, "notes": ["The bands, and so the gap, were made self-consistent with spin–orbit coupling, with no atom moved.", "The crystal has an inversion, which with time reversal keeps every level twofold, so no band's spins are split.", "Coordinates of k are in the reciprocal axes of the conventional cell.", "The remaining notes are on the crystal's structure and ground state.", "Without spin–orbit coupling, a wide gap in r²SCAN+rVV10 of an oxide of Bi is typically within about 10% of the measured edge of absorption.", "With spin–orbit coupling a gap in r²SCAN+rVV10 is usually too narrow, so it needn't be nearer the real one than the gap without."], "caution": "The crystal's structure or ground state is in some doubt; see the notes after the results.", "values": {"r²SCAN_gap_without_the_coupling_eV": 3.01, "r²SCAN_gap_with_the_coupling_eV": 2.81, "valence_top_at": "near k = (−0.35, 0.44, 0.42)", "conduction_bottom_at": "near k = (0.02, 0.25, 0.56)", "valence_spin_splitting_meV": 0, "valence_spin_splitting_coefficient_α_eV_Å": 0, "conduction_spin_splitting_meV": 0, "conduction_spin_splitting_coefficient_α_eV_Å": 0}, "structure": {"cell": {"a": 4.218, "b": 8.771, "c": 12.374, "alpha": 75.15, "beta": 87.28, "gamma": 86.99}, "sites": [["Bi", "2i", 0.2188, 0.0691, 0.3578], ["Bi", "2i", 0.2693, 0.6649, 0.5273], ["Bi", "2i", 0.2037, 0.2508, 0.7189], ["Bi", "2i", 0.243, 0.4358, 0.1441], ["Bi", "2i", 0.2326, 0.8646, 0.9212], ["O", "2i", 0.1817, 0.3316, 0.3161], ["O", "2i", 0.1889, 0.0014, 0.748], ["O", "2i", 0.2446, 0.8932, 0.5504], ["O", "2i", 0.2097, 0.2872, 0.5406], ["O", "2i", 0.2289, 0.6165, 0.9056], ["O", "2i", 0.3028, 0.7564, 0.3419], ["O", "2i", 0.2934, 0.1953, 0.1335], ["F", "2i", 0.5387, 0.8685, 0.0971]], "relaxed_in": "r²SCAN+rVV10", "starting_structure": "a calculated one from the Alexandria database"}, "ground_state": {"method": "r²SCAN+rVV10", "program": "dft", "energy_above_hull_meV_per_atom": 47, "magnetic_order": "none"}, "notes_on_the_results": {"notes": ["Without the coupling, neither edge is a threefold level that lies clear of the other bands, so no split-off energy is given.", "The remaining notes are on the crystal's structure and ground state.", "The crystal's relaxation moved far from the starting structure."]}, "run_times": {"this_property": ["r²SCAN single point (26 atoms, 24 k-points): 20 s on 4 vCPUs (AMD EPYC).", "r²SCAN single point (26 atoms, 108 k-points): 20 s on 16 vCPUs (AMD EPYC).", "r²SCAN single point with band energies, 3 runs (26 atoms, 24 k-points): from 14 s (bands at 39 k-points) to 24 s (bands at 123 k-points) on 16 vCPUs (AMD EPYC), summing to 54 s.", "r²SCAN+SOC single point with band energies (26 atoms, 24 k-points, with a search for the band edges over many further k-points): 39 s on 16 vCPUs (AMD EPYC).", "Together these used 31 vCPU-minutes."]}}